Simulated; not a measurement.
{"formula": "Cu3(AsF6)F6", "space_group": "Im-3m", "property": "altermagnetism and spin splitting", "method": {"name": "r²SCAN", "program": "dft", "known_error": "Its classing of a given order agreed with a second analysis for all 137 antiferromagnets in our tests, so it is as sure as the calculated order and structure."}, "notes": ["These values belong to the calculated collinear order, which may well not be the real one, and another order would have others.", "In the calculated order, spins are opposed in all of the Cu–Cu pairs at 3.80 Å and in none at 5.37 Å. The real crystal's pattern can be another.", "The remaining notes are on the crystal's structure and ground state.", "Without a U, r²SCAN can turn an insulating oxide or halide with moments into a metal.", "r²SCAN can give a metal moments that are too large, or that the real one lacks, and can choose the wrong order."], "structure": {"cell": {"a": 7.601}, "sites": [["Cu", "6b", 0, 0.5, 0.5], ["As", "2a", 0, 0, 0], ["F", "12d", 0.25, 0, 0.5], ["F", "12e", 0.2275, 0, 0]], "relaxed_in": "r²SCAN", "starting_structure": "a calculated one from the Materials Project"}, "values": {"is_altermagnet": false, "largest_spin_moment_within_a_sphere_μB": 0.87}, "ground_state": {"method": "r²SCAN", "program": "dft", "energy_above_hull_meV_per_atom": 53, "magnetic_order": "antiferromagnetic"}, "notes_on_the_results": {"notes": ["It isn't an altermagnet, since a translation takes one spin's atoms to the other's, which makes the two spins' bands the same at every k-point. None of the orders that were searched is one.", "The remaining notes are on the crystal's structure and ground state.", "The ground state's Fermi level lies about 0.2 eV below a gap of about 0.9 eV, with 2 holes between them for every 32 atoms."]}}